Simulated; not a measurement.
{"formula": "Pr4Pd10In21", "space_group": "C2/m", "property": "orbital make-up of the electronic states", "method": {"name": "r²SCAN, with Löwdin's projections of the states", "program": "our DFT code", "known_error": "In our tests on 61 crystals, our DFT code and VASP agreed within 0.05 eV on a centre and 1 point on a share nine times in ten, but another choice of orbitals often changes a share by 10 to 60% of itself, and typically moves a centre by 0.1 eV, or by 0.3 for an early metal's d and 0.7 for a metal's p."}, "notes": ["Our DFT code projects the states on free atoms' orbitals, made orthogonal by Löwdin's method, and our own script averages over energy, so counts and shares are approximate.", "A shell's centre is the mean energy of the middle 80% of its filled states, over all its element's atoms, and its marks are the means around their 10% and 90% points. Its count includes its share of the bonds, so a formally empty shell has one too.", "Energies are from the Fermi level, and states are counted down to −12 eV, or −17 for Pr 5d, In 5s and In 5p. A shell may have gaps between its marks, so its centre is a mean and needn't be a level. Weight in a distant band can pull a mark far out, and the centre too.", "Densities of states are of both spins, and are converged to about 5%, except beside narrow peaks and in dips. Those at the Fermi level are averaged over about 0.1 eV, so beside a steep edge they take in its tail.", "The rest of the states lies in shells that aren't named, such as most elements' outer s, or in no orbital, as between the atoms. Most metals' empty p shells aren't projected on, so their neighbours' counts and shares take in part of that weight.", "The d shell of Pr is wide enough to take in part of the neighbours' states, so its weight in the filled states and at the Fermi level can be too high.", "These states are calculated without spin–orbit coupling, which would split In 5p.", "The remaining notes are on the crystal's structure and ground state.", "Pr is calculated as trivalent, with its 4f electrons held in the core, so their moment and levels are left out. Its PAW file is pslibrary's, regenerated with an added f projector that was set by agreement with VASP."], "structure": {"cell": {"a": 23.33, "b": 4.536, "c": 17.3, "beta": 124.67}, "sites": [["Pr", "4i", 0.2707, 0, 0.6752], ["Pr", "4i", 0.3784, 0, 0.1676], ["Pd", "4i", 0.0047, 0, 0.686], ["Pd", "4i", 0.1538, 0, 0.3889], ["Pd", "4i", 0.2504, 0, 0.8852], ["Pd", "4i", 0.365, 0, 0.3947], ["Pd", "4i", 0.4755, 0, 0.8896], ["In", "2a", 0, 0, 0], ["In", "4i", 0.0418, 0, 0.8678], ["In", "4i", 0.1016, 0, 0.4978], ["In", "4i", 0.1153, 0, 0.2052], ["In", "4i", 0.1294, 0, 0.6976], ["In", "4i", 0.2017, 0, 0.0008], ["In", "4i", 0.25, 0, 0.2064], ["In", "4i", 0.2988, 0, 0.4957], ["In", "4i", 0.3842, 0, 0.9476], ["In", "4i", 0.4357, 0, 0.7031], ["In", "4i", 0.491, 0, 0.4073]], "relaxed_in": "r²SCAN", "starting_structure": "a measured one from the Crystallography Open Database"}, "values": {"filled_shells": {"Pr 5d": {"electrons_per_atom": 2.3, "centre_eV": -2.3, "lower_mark_eV": -6.1, "upper_mark_eV": -0.4}, "Pd 4d": {"electrons_per_atom": 9.3, "centre_eV": -3.34, "lower_mark_eV": -4.6, "upper_mark_eV": -2.1}, "In 5s": {"electrons_per_atom": 1.1, "centre_eV": -5.79, "lower_mark_eV": -8.5, "upper_mark_eV": -1.7}, "In 5p": {"electrons_per_atom": 2.0, "centre_eV": -3.18, "lower_mark_eV": -7.2, "upper_mark_eV": -0.6}}, "states_at_the_fermi_level_per_eV_per_atom": 0.31, "mean_states_per_eV_per_atom_in_ranges_from_the_fermi_level": {"−1.5 to 0 eV": 0.45, "−0.3 to 0 eV": 0.31, "0 to 0.3 eV": 0.29, "0 to 1.5 eV": 0.32}, "shares_at_the_fermi_level_percent": {"In 5p": 48, "Pr 5d": 22, "Pd 4d": 15, "In 5s": 10, "the rest": 5}, "states_at_the_fermi_level_per_eV_per_atom_of_its_element": {"Pr 5d": 0.6, "Pd 4d": 0.17, "In 5s": 0.052, "In 5p": 0.25}}, "ground_state": {"method": "r²SCAN", "program": "our DFT code", "energy_above_hull_meV_per_atom": 0, "magnetic_order_without_4f_moments": "none"}, "notes_on_the_results": {"notes": ["Within 1.5 eV of the Fermi level the density of states, per eV and atom and averaged over about 0.1 eV, is highest (0.52) at −0.90 eV. Within 1.5 eV of the Fermi level it is lowest (0.25) at +0.45 eV."]}, "run_times": {"this_property": ["Our DFT code, r²SCAN single point with density of states (35 atoms, 8×8×8 k-mesh, 15×15×15 k-mesh for the density of states): 71 min on 16 vCPUs (Intel Xeon)."]}}